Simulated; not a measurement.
{"formula": "YFeNiGe2", "space_group": "I-4m2", "property": "relaxed structure and formation energy", "method": {"name": "r²SCAN", "program": "dft", "known_error": "On magnetic metals in our tests, it missed measured formation enthalpies by 0.08 eV per atom and volumes by 2% on average. Its competing phases and elements may have used any of our builds. Put on one zero, their energies agreed within 0.13 meV per atom in nine of ten, but about one magnetic run in fifty ended in another state."}, "notes": ["A learned potential took the relaxation's first steps, and DFT finished it. No distortion of lower symmetry was looked for, except any that an order of spins or orbitals brings, so the crystal may be unstable against one.", "The hull is built from a list of measured and predicted phases of these elements, in the same method. Most of those were relaxed by a learned potential and then loosely by DFT, which in a few left the potential's cell as it was.", "In our tests the cohesive energies of 22 transition metals missed by 0.4 eV per atom on average, and a compound carries its elements' errors in proportion.", "The states at the Fermi level are averaged over about 0.1 eV.", "Our list of phases has no other structure of this formula, so none was compared.", "r²SCAN puts the magnetic metals Cr, Fe and Co too low in energy beside many of their compounds, so one that has been made can seem unstable, most of all where that element is among its competing phases. In our tests, the formation energies of CoSb, Co₂P, Zr₂Co, HfCo₂, FeGe, FeSi and Cr₃Si lay about 0.1 to 0.2 eV per atom above measured ones, but those of Pt's alloys with Cr or Fe (CrPt₃, FePt, FePt₃ and Fe₃Pt) lay about as far below.", "r²SCAN can give a metal moments that are too large, or that the real one lacks, and can choose the wrong order."], "values": {"formation_energy_eV_per_atom": -0.569, "energy_above_hull_meV_per_atom": 29, "cohesive_energy_eV_per_atom": 4.81, "band_gap_eV": 0.0, "states_at_fermi_level_per_eV_per_atom": 0.61, "unenhanced_sommerfeld_coefficient_mJ_per_K2_per_mol_of_atoms": 1.44, "density_g_per_cm3": 7.1, "volume_Å3_per_atom": 16.32, "magnetic_order": "antiferromagnetic", "kind_of_order_is_decided_in_this_method": true, "net_moment_μB_per_formula_unit": 0.0, "dimensions_of_bonding": 3, "is_polar": false, "nearest_neighbours_Å": {"Fe–Ge": 2.36, "Ni–Ge": 2.36, "Y–Ge": 3.14}, "neighbours": {"Y": "8 Ge at 3.14 Å, 4 Fe at 3.21 Å and 4 Ni at 3.21 Å [2 more Ge at 3.70 Å]", "Fe": "4 Ge at 2.36 Å, 4 Ni at 2.86 Å and 4 Y at 3.21 Å", "Ni": "4 Ge at 2.36 Å, 4 Fe at 2.86 Å and 4 Y at 3.21 Å", "Ge": "2 Fe at 2.36 Å, 2 Ni at 2.36 Å, 1 Ge at 2.55 Å and 4 Y at 3.14 Å [1 more Y at 3.70 Å]"}, "lowest_mixture_of_other_formulas": [{"formula": "YNiGe2", "space_group": "Cmcm", "share_of_atoms": 0.622, "formation_energy_eV_per_atom": -0.745, "structure_is_from": "the Materials Project"}, {"formula": "Fe9Ge", "space_group": "C2/m", "share_of_atoms": 0.222, "formation_energy_eV_per_atom": -0.05, "structure_is_by_analogy": true}, {"formula": "YNi2Ge2", "space_group": "I4/mmm", "share_of_atoms": 0.111, "formation_energy_eV_per_atom": -0.717, "structure_is_from": "the Materials Project"}, {"formula": "YGe", "space_group": "Cmcm", "share_of_atoms": 0.044, "formation_energy_eV_per_atom": -0.977, "structure_is_from": "the Materials Project"}], "energy_above_that_mixture_meV_per_atom": 29}, "structure": {"cell": {"a": 4.052, "c": 9.943}, "sites": [["Y", "2a", 0, 0, 0], ["Fe", "2c", 0, 0.5, 0.25], ["Ni", "2d", 0, 0.5, 0.75], ["Ge", "4e", 0, 0, 0.3719]], "relaxed_in": "r²SCAN", "before_relaxation": {"source": "a calculated one from the Open Quantum Materials Database", "space_group": "I-4m2", "cell": {"a": 4.033, "c": 10.033}, "sites": [["Y", "2a", 0, 0, 0], ["Fe", "2c", 0, 0.5, 0.25], ["Ni", "2d", 0, 0.5, 0.75], ["Ge", "4e", 0, 0, 0.371]]}}, "notes_on_the_results": {"notes": ["The formation energy is relative to hcp Y (ferromagnetic in r²SCAN, unlike the real metal; the moments lower that metal by about 40 meV per Y atom), ferromagnetic bcc Fe, ferromagnetic fcc Ni and diamond Ge."]}, "run_times": {"relaxation_and_ground_state": ["The learned potential PET-OMat, first guess at the structure, which DFT may not use (5 atoms): 9 s on 4 vCPUs (AMD EPYC).", "r²SCAN single point, 9 runs: from 10 s (5 atoms, 128 k-points, spin-polarised) to 44 s (10 atoms, 256 k-points, spin-polarised, light settings) on 4 vCPUs (AMD EPYC), summing to 3.5 min.", "r²SCAN single point, 4 runs (10 atoms, spin-polarised): from 18 s (256 k-points, light settings) to 24 s (560 k-points) on 16 vCPUs (AMD EPYC), summing to 81 s.", "r²SCAN relaxation (5 atoms, 512 k-points, spin-polarised, 6 steps): 28 s on 4 vCPUs (AMD EPYC).", "r²SCAN relaxation, 2 runs (10 atoms, spin-polarised): 24 s (240 k-points, 5 steps) and 25 s (256 k-points, 6 steps) on 16 vCPUs (AMD EPYC).", "r²SCAN single point with band energies (10 atoms, 560 k-points, bands at 252 k-points, spin-polarised): 45 s on 16 vCPUs (AMD EPYC).", "Together these used 63 vCPU-minutes."]}}